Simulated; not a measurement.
{"formula": "LaCu2Ga2", "space_group": "I4/mmm", "property": "plasma frequency and Fermi velocity", "method": {"name": "r²SCAN", "program": "The DFT code and BoltzTraP2 26.3.1", "known_error": "In our tests on 28 metals, its plasma frequencies missed the measured ones by 13% in the median and were mostly too high, most of all in the magnets Fe and FeSn, at 1.7 and 2.6 times the measured."}, "notes": ["BoltzTraP2 interpolated the bands from 210 irreducible k-points. The sums over the Fermi surface are at 300 K, without spin–orbit coupling. The plasma frequency is Drude's, unscreened. All electrons are taken to have one mean free path λ, which isn't calculated. Correlations that make electrons heavier are left out."], "caution": "The crystal's structure or ground state is in some doubt; see the notes after the results.", "structure": {"cell": {"a": 4.199, "c": 10.411}, "sites": [["La", "2a", 0, 0, 0], ["Cu", "4e", 0, 0, 0.3801], ["Ga", "4d", 0, 0.5, 0.25]], "relaxed_in": "r²SCAN", "starting_structure": "a calculated one from the Alexandria database"}, "values": {"plasma_frequency_eV": 5.39, "rms_fermi_velocity_1e5_m_per_s": 6.03, "resistivity_times_mean_free_path_1e-16_ohm_m2": 10.9, "lowest_plasma_frequency_eV": 4.01, "highest_plasma_frequency_eV": 5.96, "resistivity_times_mean_free_path_along_best_axis_1e-16_ohm_m2": 9.09, "resistivity_times_mean_free_path_along_worst_axis_1e-16_ohm_m2": 18.0}, "ground_state": {"method": "r²SCAN", "program": "dft", "energy_above_hull_meV_per_atom": 49, "magnetic_order": "none"}, "notes_on_the_results": {"notes": ["The plasma frequency is 5.96 eV in the ab plane and 4.01 along c, with a root mean square of 5.39. On their own k-mesh, these sums have 0.56 states per eV and atom at the Fermi level.", "The resistivity times λ is 9.09 × 10⁻¹⁶ Ω m² in the ab plane and 18.0 along c, with a harmonic mean of 10.9.", "The remaining notes are on the crystal's structure and ground state.", "Another structure of this formula, one from Alexandria in space group P4/nmm, lies 35 meV per atom below the crystal."]}, "run_times": {"this_property": ["r²SCAN single point with band energies, 3 runs (5 atoms, 512 k-points): from 9 s (bands at 89 k-points) to 19 s (bands at 320 k-points) on 4 vCPUs (AMD EPYC), summing to 43 s.", "BoltzTraP2, band interpolation and Boltzmann transport, 2 runs (5 atoms, 4 bands): 8 s (89 irreducible k-points) and 8 s (210 irreducible k-points) on 4 vCPUs (Intel Xeon).", "Together these used 3.9 vCPU-minutes."]}}